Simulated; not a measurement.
{"material": "amorphous SiO₂/largely crystalline HfO₂ with an oxide layer of 50% Gd and 50% Sm, at 3.6×10¹⁴ cations/cm²", "family": "thinner and thicker dipole layers between amorphous silica and largely crystalline hafnia", "design": {"dopant": "Sm", "codopant": "Gd", "share": 50, "cations": 4}, "added_cations_1e14_per_cm2": {"Gd": 1.81, "Sm": 1.81}, "method": "Learned potentials made this structure. NEP89 quenched the two films, and PET-MAD relaxed them, and then, with every mass set to 25 u, melted the middle of the stack at 5000 K, held it at 3200 K for 4.5 ps, cooled it to 1400 K in 9 ps and then to 100 K, and relaxed it. r²SCAN in VASP at 420 eV (PAW, Γ point, dipole correction) then relaxed it for up to 12 steps, towards 0.12 eV/Å. Atoms tagged 0 stayed where the potentials put them, and those tagged 2 moved as one body. A threshold shift is the vacuum step of a blank, which is the same stack with a layer of HfO₂, less this stack's. The learned potential is poor for open 4f shells, so it melted Y in place of Gd, and only the DFT relaxation tells the two apart. There Gd is trivalent, with its 4f electrons held in the core, so their levels are left out of the gap. The learned potential is poor for open 4f shells, so it melted Y in place of Sm, and only the DFT relaxation tells the two apart. There Sm is trivalent, with its 4f electrons held in the core, so their levels are left out of the gap. Our DFT code has no PAW file of Eu, Gd or Yb with 4f in the core, so VASP calculated these cells. The undoped ones are our DFT code's. The blank's layer has as many cations as this one. What HSE06 adds to the blank is taken from a blank with eight. No cell was tested for whether bonds still join the silica to the hafnia.", "check_against_measurements": "At this dose the method failed its check. With La, Al and Y, mean shifts from the blank were 0.165 V off, where predicting no shift gives 0.166, though the three came out in the measured order. From the stack with no layer, which wasn't the check's zero, they were 0.05 V off. The measured values were interpolated or scaled from other doses, and the other elements and quantities are unchecked at this one. Measured with Gd alone, in other stacks: about −0.35 V from a cap of unknown dose, though +0.11 V without the gate's silicon overlayer (Caraveo-Frescas et al., Applied Physics Letters, 2012). No measured shift was compared for Sm.", "limits": "There is no silicon channel, gate metal or fixed charge, and the layer was put at the interface by hand. The potentials have no explicit long-range electrostatics. PET-MAD's energies favour large dipoles more than r²SCAN's do, so it probably exaggerates differences between layers. The slab's free faces can set its gap. The melt's height is fixed by an assumed volume for each oxide, which the added thickness mostly repeats.", "note": "This is one small glass. Its step scatters from glass to glass by 0.6 to 1.2 V, depending on the layer, so only the mean of many is a prediction. A state's shares are of its weight inside VASP's PAW spheres, and another division would give other shares.", "caution": "Some of these results are doubtful; see the notes after them.", "zero_of_the_shifts": "The blank only adds HfO₂ to HfO₂, which should shift nothing, yet its vacuum step lies 0.21 ± 0.05 V from that of the stack with no layer, for an unknown cause. So the zero of these shifts is unsure by about that much, and those from the blank were mostly more negative than the measured ones.", "threshold_shift_of_all_cells_V": {"mean": -0.301, "standard_error": 0.076, "cells": 128, "mean_from_the_stack_with_no_layer": -0.088}, "r2SCAN": {"vacuum_step_hafnia_less_silica_eV": -0.853, "slab_gap_eV": 3.738, "highest_filled_state_shares": {"O": 0.87, "Si": 0.0, "Hf": 0.0, "Gd": 0.06, "Sm": 0.06}, "lowest_empty_state_shares": {"O": 0.17, "Si": 0.0, "Hf": 0.81, "Gd": 0.0, "Sm": 0.02}, "threshold_shift_V": -0.569, "largest_force_left_eV_per_angstrom": 0.096, "dopants": {"Gd": {"effective_coordination_number": 4.84, "oxygen_bond_angstrom": 2.248, "share_of_its_oxygens_on_Si": 0.7, "share_of_its_oxygens_on_Hf": 0.5}, "Sm": {"effective_coordination_number": 4.49, "oxygen_bond_angstrom": 2.273, "share_of_its_oxygens_on_Si": 0.6, "share_of_its_oxygens_on_Hf": 0.6}}, "Si_O_Si_bridges": 39, "oxygens_on_one_Si": 18, "O_O_bonds": 0}, "HSE06_on_that_structure": {"slab_gap_eV": 4.895}, "structure_from_the_learned_potentials": {"cell_angstrom": [10.5, 10.5, 28.0], "elements": "O Si Si Si O O O Si O O O O O O O Si O O Si Si O O Si O O Si O O Si O Si O Si O Si O O O Si O O O O O Si Si O O O Si O O O O Si O O Si O O O O O Si O Si O Si Si Si O O O O Hf O O O Hf Hf O Hf O Hf Hf O O Hf O O O O Hf O O O O Hf Hf O O O Hf O O Hf O O O O Hf O Hf Hf O O Hf Hf Hf O O O O O O O O O Hf O O Hf Hf Hf Hf O O O O Hf O O O O O O Gd Gd O Sm O Sm O O", "tags": "0001010110010101001110110111000101111000000100001001010101111010110001011212121111122222121211121222222211212221121212112122121111212212112221111111111111", "positions_angstrom": [[7.743, 0.365, 5.615], [9.655, 6.299, 8.234], [7.18, 1.645, 6.49], [9.96, 7.331, 11.004], [1.966, 5.513, 5.817], [2.352, 3.476, 9.673], [10.245, 7.582, 7.449], [2.198, 8.88, 10.306], [1.199, 1.85, 11.331], [6.762, 8.245, 5.421], [7.498, 1.3, 8.068], [10.066, 2.953, 9.781], [8.402, 5.485, 7.584], [2.241, 7.309, 16.637], [0.429, 5.288, 8.156], [1.924, 0.815, 12.343], [3.124, 0.401, 6.842], [3.268, 7.054, 7.58], [0.292, 5.343, 13.31], [4.243, 0.958, 14.195], [8.91, 8.5, 11.473], [9.973, 4.476, 5.864], [4.868, 7.284, 10.915], [6.333, 7.966, 10.676], [5.882, 6.712, 7.408], [6.589, 5.338, 15.572], [6.763, 9.619, 12.656], [7.451, 10.265, 10.175], [1.796, 0.036, 7.712], [5.55, 1.588, 6.291], [4.544, 6.226, 8.166], [0.93, 7.878, 10.569], [3.195, 3.532, 8.258], [9.236, 6.688, 9.717], [2.341, 1.196, 16.597], [3.335, 1.592, 15.381], [8.97, 1.273, 13.138], [1.057, 1.199, 8.606], [6.973, 10.341, 8.617], [4.412, 6.795, 5.282], [4.245, 4.676, 7.784], [9.366, 8.758, 5.43], [4.045, 2.17, 8.367], [4.688, 6.574, 12.319], [7.913, 9.271, 6.01], [8.308, 4.665, 6.186], [7.144, 5.593, 5.383], [2.264, 9.379, 8.757], [4.568, 9.872, 14.492], [2.872, 6.86, 6.002], [5.365, 10.351, 8.259], [4.741, 6.17, 9.744], [7.734, 9.245, 7.659], [1.704, 4.687, 12.965], [6.051, 6.814, 5.796], [5.875, 4.71, 14.271], [7.751, 3.126, 6.16], [7.368, 9.012, 11.332], [0.576, 6.509, 14.504], [3.66, 8.294, 10.604], [10.077, 6.183, 12.127], [1.903, 3.441, 7.246], [7.494, 4.101, 16.187], [0.908, 4.65, 6.723], [2.38, 10.115, 16.925], [1.84, 6.221, 15.494], [0.64, 10.018, 6.741], [0.274, 8.526, 6.25], [4.538, 0.976, 7.409], [1.059, 2.42, 9.773], [1.712, 7.989, 5.612], [5.781, 1.525, 14.146], [6.547, 8.489, 15.781], [2.183, 5.996, 20.897], [7.587, 2.138, 17.293], [10.156, 2.501, 20.691], [8.687, 9.443, 14.585], [2.184, 9.497, 20.9], [4.499, 2.944, 18.607], [5.144, 6.09, 18.63], [5.601, 2.582, 17.129], [0.344, 2.404, 18.412], [9.762, 6.625, 17.073], [3.65, 9.495, 22.297], [6.314, 0.752, 21.196], [7.429, 2.503, 20.898], [4.901, 6.001, 20.713], [6.314, 7.75, 21.196], [1.102, 0.521, 13.692], [4.944, 0.749, 22.67], [5.556, 6.104, 16.584], [7.76, 4.252, 22.714], [10.013, 9.722, 18.467], [6.034, 4.321, 19.096], [1.03, 4.234, 19.071], [7.426, 9.502, 20.901], [8.551, 1.828, 15.551], [3.649, 2.495, 22.298], [8.906, 2.5, 22.278], [10.198, 7.751, 22.645], [7.758, 0.753, 22.713], [10.155, 6.0, 20.69], [3.648, 5.995, 22.295], [4.901, 9.501, 20.714], [1.287, 4.993, 16.45], [9.95, 0.557, 14.814], [2.501, 7.745, 22.714], [6.262, 0.876, 19.081], [2.502, 4.246, 22.713], [4.945, 7.747, 22.671], [1.07, 0.746, 21.178], [2.742, 2.093, 17.92], [9.507, 4.93, 16.146], [1.069, 4.245, 21.176], [10.204, 9.522, 16.498], [2.501, 0.745, 22.718], [8.643, 8.093, 16.16], [8.906, 5.999, 22.278], [1.815, 5.982, 18.327], [0.771, 1.66, 16.407], [10.2, 4.247, 22.646], [4.542, 9.175, 17.602], [10.197, 0.75, 22.646], [4.945, 4.249, 22.672], [3.532, 4.77, 18.321], [4.902, 2.502, 20.715], [1.104, 0.473, 19.091], [3.41, 7.251, 18.876], [2.791, 9.182, 18.658], [1.044, 8.054, 18.969], [2.184, 2.494, 20.9], [6.384, 9.615, 18.186], [1.069, 7.746, 21.176], [8.905, 9.5, 22.278], [6.763, 10.164, 14.59], [7.428, 6.001, 20.899], [6.211, 7.706, 19.106], [9.394, 3.485, 17.576], [7.759, 7.75, 22.712], [6.314, 4.251, 21.196], [10.154, 9.5, 20.691], [3.44, 1.309, 12.812], [8.273, 8.784, 18.048], [9.152, 1.06, 18.382], [6.93, 0.303, 16.614], [7.938, 6.275, 15.297], [3.887, 4.856, 13.141], [7.6, 3.028, 13.783], [2.038, 10.001, 11.434], [4.346, 8.026, 15.697], [7.407, 3.113, 11.738], [8.727, 1.794, 10.994], [3.268, 6.158, 14.736], [9.712, 4.376, 14.117]]}, "structure_after_r2SCAN": {"cell_angstrom": [10.5, 10.5, 28.0], "elements": "O Si Si Si O O O Si O O O O O O O Si O O Si Si O O Si O O Si O O Si O Si O Si O Si O O O Si O O O O O Si Si O O O Si O O O O Si O O Si O O O O O Si O Si O Si Si Si O O O O Hf O O O Hf Hf O Hf O Hf Hf O O Hf O O O O Hf O O O O Hf Hf O O O Hf O O Hf O O O O Hf O Hf Hf O O Hf Hf Hf O O O O O O O O O Hf O O Hf Hf Hf Hf O O O O Hf O O O O O O Gd Gd O Sm O Sm O O", "tags": "0001010110010101001110110111000101111000000100001001010101111010110001011212121111122222121211121222222211212221121212112122121111212212112221111111111111", "positions_angstrom": [[7.743, 0.365, 5.615], [9.655, 6.299, 8.234], [7.18, 1.645, 6.49], [9.883, 7.421, 10.993], [1.966, 5.513, 5.817], [2.354, 3.487, 9.666], [10.245, 7.582, 7.449], [2.157, 8.961, 10.328], [1.061, 1.917, 11.274], [6.762, 8.245, 5.421], [7.498, 1.3, 8.068], [10.064, 3.072, 9.606], [8.402, 5.485, 7.584], [2.117, 7.554, 16.547], [0.429, 5.288, 8.156], [1.873, 0.959, 12.299], [3.124, 0.401, 6.842], [3.268, 7.054, 7.58], [0.256, 5.481, 13.295], [4.198, 1.273, 14.108], [8.808, 8.527, 11.535], [9.973, 4.476, 5.864], [4.796, 7.295, 10.942], [6.236, 8.042, 10.807], [5.882, 6.712, 7.408], [6.568, 5.639, 15.546], [6.747, 9.856, 12.668], [7.419, 10.271, 10.165], [1.796, 0.036, 7.712], [5.55, 1.588, 6.291], [4.544, 6.226, 8.166], [0.821, 8.06, 10.594], [3.195, 3.532, 8.258], [9.206, 6.769, 9.685], [2.285, 1.533, 16.508], [3.279, 1.932, 15.283], [8.987, 1.553, 13.104], [1.057, 1.199, 8.606], [6.973, 10.341, 8.617], [4.412, 6.795, 5.282], [4.245, 4.676, 7.784], [9.366, 8.758, 5.43], [4.045, 2.17, 8.367], [4.576, 6.575, 12.326], [7.913, 9.271, 6.01], [8.308, 4.665, 6.186], [7.144, 5.593, 5.383], [2.264, 9.379, 8.757], [4.536, 10.207, 14.418], [2.872, 6.86, 6.002], [5.365, 10.351, 8.259], [4.755, 6.21, 9.738], [7.734, 9.245, 7.659], [1.635, 4.742, 13.005], [6.051, 6.814, 5.796], [5.878, 4.973, 14.259], [7.751, 3.126, 6.16], [7.293, 9.105, 11.39], [0.549, 6.718, 14.405], [3.561, 8.265, 10.629], [10.054, 6.226, 12.052], [1.903, 3.441, 7.246], [7.469, 4.425, 16.193], [0.908, 4.65, 6.723], [2.341, 10.453, 16.86], [1.772, 6.414, 15.442], [0.64, 10.018, 6.741], [0.274, 8.526, 6.25], [4.538, 0.976, 7.409], [1.027, 2.474, 9.707], [1.712, 7.989, 5.612], [5.722, 1.86, 14.033], [6.521, 8.825, 15.737], [2.073, 6.365, 20.802], [7.524, 2.457, 17.231], [10.046, 2.87, 20.595], [8.633, 9.773, 14.572], [2.074, 9.865, 20.804], [4.433, 3.306, 18.506], [5.046, 6.442, 18.556], [5.539, 2.945, 17.046], [0.29, 2.754, 18.335], [9.723, 6.953, 17.034], [3.54, 9.864, 22.202], [6.204, 1.121, 21.1], [7.32, 2.872, 20.802], [4.792, 6.37, 20.618], [6.204, 8.119, 21.1], [1.077, 0.646, 13.659], [4.835, 1.118, 22.574], [5.536, 6.417, 16.543], [7.65, 4.621, 22.619], [9.95, 10.065, 18.395], [5.932, 4.686, 19.024], [0.943, 4.59, 18.996], [7.317, 9.871, 20.805], [8.441, 2.054, 15.491], [3.54, 2.864, 22.202], [8.797, 2.869, 22.183], [10.089, 8.12, 22.549], [7.648, 1.122, 22.618], [10.045, 6.368, 20.595], [3.539, 6.364, 22.2], [4.792, 9.87, 20.619], [1.17, 5.237, 16.42], [9.922, 0.846, 14.781], [2.392, 8.114, 22.618], [6.174, 1.237, 19.008], [2.392, 4.614, 22.618], [4.835, 8.116, 22.575], [0.96, 1.114, 21.083], [2.676, 2.45, 17.82], [9.449, 5.249, 16.13], [0.96, 4.614, 21.08], [10.165, 9.822, 16.446], [2.391, 1.114, 22.623], [8.592, 8.409, 16.119], [8.797, 6.368, 22.182], [1.724, 6.339, 18.266], [0.709, 1.97, 16.302], [10.09, 4.616, 22.551], [4.483, 9.543, 17.57], [10.087, 1.119, 22.55], [4.835, 4.618, 22.576], [3.448, 5.133, 18.233], [4.793, 2.871, 20.619], [1.04, 0.832, 19.009], [3.328, 7.62, 18.758], [2.736, 9.555, 18.61], [0.984, 8.424, 18.896], [2.074, 2.863, 20.804], [6.318, 9.955, 18.142], [0.959, 8.115, 21.08], [8.796, 9.869, 22.182], [6.739, 10.513, 14.578], [7.319, 6.37, 20.803], [6.123, 8.049, 19.028], [9.334, 3.782, 17.515], [7.65, 8.119, 22.617], [6.204, 4.62, 21.101], [10.045, 9.869, 20.595], [3.354, 1.588, 12.734], [8.214, 9.141, 17.976], [9.101, 1.393, 18.297], [6.804, 0.641, 16.581], [7.906, 6.587, 15.25], [3.837, 4.846, 13.22], [7.612, 3.354, 13.703], [2.111, 10.142, 11.412], [4.259, 8.32, 15.62], [7.387, 3.357, 11.63], [8.676, 1.929, 10.886], [3.215, 6.267, 14.743], [9.649, 4.596, 14.143]]}, "notes_on_the_results": {"known_limit": "Where our DFT code holds a lanthanide's 4f shell in the core, it uses pslibrary's PAW files with an added f projector. That projector was set by agreement with VASP, so a repeat in VASP isn't wholly independent. "}, "run_times": ["melt and quench of 2 cells with the learned potential PET-MAD, 64 runs (154 atoms): 2,703 to 4,880 s each on 4 vCPUs (AMD EPYC).", "r²SCAN relaxation in VASP, 128 runs (154 atoms): 825 to 3,685 s each on 16 vCPUs (AMD EPYC, Intel Xeon).", "HSE06 single point in VASP, 4 runs (154 atoms): 1,452 to 1,565 s each on 16 vCPUs (AMD EPYC)."]}